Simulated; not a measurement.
{"formula": "BaAg2SiTe3S", "space_group": "Cm", "property": "effective masses", "method": {"name": "r²SCAN+rVV10 without spin–orbit coupling or phonons, as the bare bands' conductivity masses, averaged over each edge's carriers at 300 K", "program": "The DFT code and BoltzTraP2 26.3.1", "known_error": "In our tests against HSE06 with spin–orbit coupling, r²SCAN's mean masses were 8% off for the electrons of 12 semiconductors and 13% off for the holes of nine, which were mostly too light."}, "notes": ["A carrier's mass is the harmonic mean over directions.", "The distance to the next band is the least at one k-point, among the states within 0.1 eV of the edge.", "Coordinates of k are in the reciprocal axes of the conventional cell.", "The remaining notes are on the crystal's structure and ground state.", "r²SCAN+rVV10 puts Cu's and Ag's filled d levels too high, so such a compound's gap is typically 0.6 to 1.1 eV too narrow, and can close."], "values": {"electron_mass_mₑ": 0.48, "electron_masses_by_direction_mₑ": {"at 6° from a": 0.41, "along b": 0.47, "at 6° from the normal to the ab plane": 0.59}, "electron_density_of_states_mass_mₑ": 0.48, "effective_density_of_conduction_states_at_300_K_per_cm3": 8.2e+18, "conduction_bottom_at": "zone-boundary point k = (1, 0, −0.5)", "distance_to_the_next_conduction_band_eV": 1.42, "hole_mass_mₑ": 0.43, "hole_masses_by_direction_mₑ": {"along b": 0.35, "at 17° from the normal to the bc plane": 0.42, "at 17° from c": 0.57}, "hole_density_of_states_mass_mₑ": 0.42, "effective_density_of_valence_states_at_300_K_per_cm3": 6.9e+18, "valence_top_at": "zone-boundary point k = (1, 0, −0.5)", "distance_to_the_next_valence_band_eV": 1.09}, "structure": {"cell": {"a": 8.87, "b": 10.448, "c": 6.552, "beta": 129.08}, "sites": [["Ag", "4b", 0, 0.24, 0], ["Ba", "2a", 0.4491, 0, 0.4528], ["Si", "2a", -0.0065, 0, 0.5405], ["Te", "2a", 0.6488, 0, 0.1205], ["Te", "4b", 0.1441, 0.1975, 0.5181], ["S", "2a", 0.0182, 0, 0.8829]], "relaxed_in": "r²SCAN+rVV10", "starting_structure": "a calculated one from the Open Quantum Materials Database"}, "ground_state": {"method": "r²SCAN+rVV10", "program": "dft", "energy_above_hull_meV_per_atom": 59, "magnetic_order": "none"}, "run_times": {"this_property": ["r²SCAN+rVV10 single point with band energies, 5 runs (8 atoms, 105 k-points): from 14 s (bands at 72 k-points) to 29 s (bands at 255 k-points) on 16 vCPUs (AMD EPYC), summing to 1.9 min.", "r²SCAN+rVV10 single point with band energies (8 atoms, 105 k-points, bands at 42 k-points): 29 s on 4 vCPUs (AMD EPYC).", "BoltzTraP2, band interpolation and Boltzmann transport (8 atoms, 2 bands, 604 irreducible k-points): 26 s on 4 vCPUs (AMD EPYC).", "Together these used 34 vCPU-minutes."]}}